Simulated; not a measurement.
{"formula": "RbYCuBr6", "space_group": "P1", "property": "effective masses", "method": {"name": "r²SCAN+rVV10 without spin–orbit coupling or phonons, as the bare bands' conductivity masses, averaged over each edge's carriers at 300 K", "program": "The DFT code and BoltzTraP2 26.3.1"}, "notes": ["A carrier's mass is the harmonic mean over directions.", "The distance to the next band is the least at one k-point, among the states within 0.1 eV of the edge.", "The moments are held in their order, which a real crystal may have lost at 300 K. Another order, even of nearly the same energy, can halve or double a heavy mass.", "Values are capped at 50 mₑ. A heavier mass is only rough, and the interpolation's noise can make it far too light.", "The remaining notes are on the crystal's structure and ground state.", "Without a U, the gap in r²SCAN+rVV10 of a compound with moments on an open d shell can be several times too narrow.", "r²SCAN+rVV10 can choose the wrong magnetic order, or give one to a crystal that really has none."], "caution": "Some of these results are doubtful; see the notes after them.", "structure": {"cell": {"a": 6.728, "b": 6.791, "c": 7.277, "alpha": 93.52, "beta": 96.54, "gamma": 111.75}, "sites": [["Rb", "1a", 0, 0, 0], ["Y", "1a", 0.3838, 0.6506, 0.5074], ["Cu", "1a", 0.759, 0.3264, 0.4588], ["Br", "1a", 0.0305, 0.5836, 0.2431], ["Br", "1a", 0.0755, 0.3108, 0.6515], ["Br", "1a", 0.4285, 0.9514, 0.7843], ["Br", "1a", 0.4615, 0.3573, 0.2546], ["Br", "1a", 0.6629, 0.9593, 0.3155], ["Br", "1a", 0.7071, 0.5502, 0.7122]], "relaxed_in": "r²SCAN+rVV10", "starting_structure": "a calculated one from the Alexandria database"}, "values": {"electron_mass_mₑ": 21, "electron_masses_by_direction_mₑ": {"along b": 8.6, "at 3° from c": 44, "normal to the bc plane": "over 50"}, "electron_density_of_states_mass_mₑ": 10, "effective_density_of_conduction_states_at_300_K_per_cm3": 8.1e+20, "distance_to_the_next_conduction_band_of_its_spin_eV": 3.26, "hole_mass_mₑ": 11, "hole_masses_by_direction_mₑ": {"at 10° from b": 6.1, "at 14° from c": 16, "at 17° from the normal to the bc plane": 27}, "hole_density_of_states_mass_mₑ": 7.2, "effective_density_of_valence_states_at_300_K_per_cm3": 4.9e+20, "distance_to_the_next_valence_band_of_its_spin_eV": 0.1}, "ground_state": {"method": "r²SCAN+rVV10", "program": "dft", "energy_above_hull_meV_per_atom": 56, "magnetic_order": "antiferromagnetic"}, "notes_on_the_results": {"notes": ["Electrons: 8.56 mₑ along b, 44.3 at 3° from c and 590 normal to the bc plane, with a harmonic mean of 21.3. Their density-of-states mass, with all bands and valleys, is 10.1 mₑ. At the edge's own wavevector, the next band of its spin lies 3.50 eV higher. Among the states within 0.1 eV of the edge, that vertical distance falls to about 3.26 eV.", "The gap of these bands, 0.92 eV, is well under HSE06's, 2.15, but HSE06 can overstate the gaps of such compounds, so either may be the nearer.", "The magnetic cell is twice as large as the crystal's primitive cell. That folds the bands, so the next band can be the same one, brought from another wavevector."], "on_the_method": {"known_error": "We have no test on magnets or on bands as narrow as its electrons' and holes', whose masses depend strongly on the functional, and whose real carriers often hop as small polarons."}}, "run_times": {"this_property": ["r²SCAN+rVV10 single point with band energies, 4 runs (18 atoms, 72 k-points, spin-polarised): from 48 s (bands at 46 k-points) to 3.8 min (bands at 320 k-points) on 16 vCPUs, summing to 11 min.", "BoltzTraP2, band interpolation and Boltzmann transport (18 atoms, 14 bands, 208 irreducible k-points): 5 s on 4 vCPUs (Intel Xeon).", "Together these used 3.0 vCPU-hours."]}}